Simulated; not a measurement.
{"material": "amorphous SiO₂/largely crystalline HfO₂ with an oxide layer of 75% Ta and 25% Ca", "family": "dipole layers between amorphous silica and largely crystalline hafnia", "design": {"dopant": "Ca", "codopant": "Ta", "share": 75}, "added_cations_1e14_per_cm2": {"Ca": 1.81, "Ta": 5.44}, "method": "Learned potentials made this structure. NEP89 quenched the two films, and PET-MAD relaxed them, and then, with every mass set to 25 u, melted the middle of the stack at 5000 K, held it at 3200 K for 4.5 ps, cooled it to 1400 K in 9 ps and then to 100 K, and relaxed it. r²SCAN at 500 eV (PAW, Γ point, dipole correction) then relaxed it for up to 12 steps, towards 0.12 eV/Å. Atoms tagged 0 stayed where the potentials put them, and those tagged 2 moved as one body. The undoped stacks' and crystalline oxides' values were calculated beforehand in the DFT code, with the same PAW files. A threshold shift is the vacuum step of a blank, which is the same stack with a layer of HfO₂, less this stack's.", "check_against_measurements": "This method missed its check: for six elements, differences between mean shifts were 0.32 V off, where 0.25 was allowed and predicting no change gives 0.44. That supports a large change's direction, and not its size. The other quantities are unchecked. No measured shift was compared for Ca.", "limits": "There is no silicon channel, gate metal or fixed charge, and the layer was put at the interface by hand. The potentials have no explicit long-range electrostatics. PET-MAD's energies favour large dipoles more than r²SCAN's do, so it probably exaggerates differences between layers. The slab's free faces can set its gap. The melt's height is fixed by an assumed volume for each oxide, which the added thickness mostly repeats.", "note": "This is one small glass. Its step scatters from glass to glass by 0.6 to 1.2 V, depending on the layer, so only the mean of many is a prediction. A state's shares are as the DFT code divides it among the atoms, and another division would give other shares.", "zero_of_the_shifts": "The blank only adds HfO₂ to HfO₂, which should shift nothing, yet its vacuum step lies 0.26 ± 0.05 V from that of the stack with no layer, for an unknown cause. So the zero of these shifts is unsure by about that much, and those from the blank were mostly more negative than the measured ones.", "threshold_shift_of_all_cells_V": {"mean": -0.268, "standard_error": 0.07, "cells": 128, "mean_from_the_stack_with_no_layer": -0.003}, "r2SCAN": {"vacuum_step_hafnia_less_silica_eV": -1.269, "slab_gap_eV": 4.102, "highest_filled_state_shares": {"O": 0.95, "Si": 0.0, "Hf": 0.04, "Ta": 0.01, "Ca": 0.0}, "lowest_empty_state_shares": {"O": 0.37, "Si": 0.01, "Hf": 0.05, "Ta": 0.56, "Ca": 0.01}, "threshold_shift_V": 0.271, "largest_force_left_eV_per_angstrom": 0.079, "dopants": {"Ca": {"effective_coordination_number": 5.81, "oxygen_bond_angstrom": 2.331, "share_of_its_oxygens_on_Si": 0.0, "share_of_its_oxygens_on_Hf": 0.67}, "Ta": {"effective_coordination_number": 4.65, "oxygen_bond_angstrom": 1.91, "share_of_its_oxygens_on_Si": 0.35, "share_of_its_oxygens_on_Hf": 0.46}}, "Si_O_Si_bridges": 43, "oxygens_on_one_Si": 10, "O_O_bonds": 0}, "structure_from_the_learned_potentials": {"cell_angstrom": [10.5, 10.5, 30.0], "elements": "O O Si Si Si Si O Si O O O Si O O O O O O O O Si Si Si Si O O O O O O O Si O O O O O O Si O Si O O O Si Si Si Si O O Si Si Si O O O Si O O O O O O Si Si Si O O O O O O Hf O O O Hf O Hf O O Hf Hf O Hf O O O O Hf O Hf Hf O O O O O O O O O O O O O O O O Hf O O Hf Hf O Hf O O O O Hf Hf Hf O Hf Hf Hf Hf O O O O O O Hf O O O O Hf Hf O O Hf Ta Ca Ta O O O O O O O Ca O O Ta O Ta Ta O O O O O O Ta O", "tags": "0100001111100111010100100100001000100110110110111110111110110001001100001121112222212221222111221122212121111112122221121212122112112221121121211111111111111111111111111", "positions_angstrom": [[1.488, 1.186, 7.277], [3.511, 1.276, 10.394], [5.208, 3.607, 6.621], [2.001, 6.512, 8.842], [0.108, 1.765, 7.972], [2.524, 10.424, 7.051], [0.636, 6.664, 12.59], [8.326, 0.665, 12.429], [3.041, 5.535, 12.438], [9.455, 4.905, 14.468], [9.327, 3.166, 11.31], [10.142, 4.735, 8.271], [2.964, 9.984, 8.57], [9.456, 8.266, 10.871], [4.692, 9.467, 10.373], [3.977, 2.056, 12.771], [0.076, 7.246, 5.478], [0.166, 9.139, 13.001], [6.92, 10.474, 6.49], [5.719, 9.545, 12.723], [5.449, 0.636, 6.824], [6.545, 5.991, 6.763], [3.699, 6.251, 11.165], [3.738, 6.014, 6.486], [5.057, 3.62, 8.238], [6.786, 3.943, 10.245], [7.717, 6.801, 6.007], [5.443, 2.107, 6.144], [2.614, 6.814, 5.653], [1.752, 9.341, 6.119], [2.508, 6.969, 10.299], [5.653, 4.68, 9.301], [9.348, 0.839, 7.462], [1.266, 7.563, 7.846], [6.906, 8.129, 10.732], [9.539, 5.99, 7.451], [3.376, 6.123, 8.071], [2.34, 0.072, 12.59], [8.295, 5.759, 13.667], [9.103, 8.836, 6.592], [5.533, 8.618, 11.417], [0.141, 1.651, 9.599], [10.342, 3.314, 7.491], [9.896, 1.014, 12.26], [8.28, 4.292, 10.811], [9.23, 7.217, 6.407], [2.792, 1.431, 11.846], [6.587, 9.645, 14.103], [4.51, 5.178, 10.299], [9.084, 4.777, 9.497], [10.487, 2.076, 11.173], [4.172, 0.146, 9.449], [1.566, 9.604, 13.656], [8.037, 5.165, 12.152], [8.765, 7.293, 13.316], [2.338, 8.485, 17.36], [9.983, 7.824, 12.393], [7.96, 9.428, 8.687], [1.501, 2.403, 11.669], [7.932, 0.012, 10.998], [6.523, 4.466, 6.195], [3.907, 4.44, 6.058], [3.986, 0.092, 6.304], [8.14, 9.072, 10.269], [1.427, 7.761, 6.229], [8.323, 10.082, 7.26], [4.704, 7.316, 11.814], [2.47, 8.258, 13.832], [5.176, 6.732, 6.296], [1.083, 5.178, 8.882], [6.45, 5.825, 8.413], [5.37, 0.556, 8.443], [4.113, 1.691, 20.218], [3.963, 5.535, 18.907], [7.513, 4.297, 22.7], [2.144, 5.619, 20.795], [5.873, 9.274, 18.491], [9.313, 5.873, 20.839], [7.514, 8.078, 24.079], [0.518, 6.831, 22.498], [4.013, 4.303, 22.71], [5.764, 5.414, 22.983], [4.012, 8.081, 24.085], [0.419, 3.417, 19.523], [5.764, 0.17, 22.992], [0.513, 4.302, 22.709], [9.263, 1.532, 24.472], [5.736, 2.923, 20.319], [2.262, 1.537, 24.479], [4.013, 2.833, 24.103], [5.764, 1.534, 24.47], [0.413, 7.372, 20.511], [7.469, 6.965, 20.339], [9.105, 8.346, 20.682], [2.264, 9.229, 24.516], [2.263, 3.982, 24.523], [2.452, 2.758, 20.611], [2.497, 8.097, 20.292], [9.26, 3.977, 24.521], [0.516, 9.556, 22.7], [4.006, 1.584, 22.516], [5.381, 3.347, 14.763], [2.262, 6.787, 24.463], [2.299, 0.327, 20.769], [7.512, 1.579, 22.514], [1.621, 0.87, 18.199], [8.189, 2.967, 19.345], [0.653, 2.432, 15.536], [5.523, 8.118, 20.06], [5.746, 4.364, 18.742], [7.316, 5.637, 18.874], [4.001, 6.832, 22.499], [9.077, 9.71, 19.099], [0.515, 8.079, 24.084], [5.765, 9.225, 24.511], [2.263, 0.175, 22.997], [7.513, 9.552, 22.693], [5.846, 0.468, 14.806], [5.768, 5.671, 20.894], [4.012, 9.556, 22.7], [0.257, 0.707, 16.528], [0.513, 2.832, 24.104], [4.009, 6.775, 20.443], [9.264, 6.782, 24.451], [0.646, 1.595, 20.117], [9.263, 5.413, 22.983], [2.263, 5.419, 22.988], [2.481, 9.715, 19.023], [5.736, 0.406, 20.913], [5.766, 3.979, 24.522], [5.51, 5.294, 16.862], [7.299, 0.447, 18.677], [5.762, 6.785, 24.45], [0.515, 1.584, 22.517], [7.513, 2.83, 24.1], [4.294, 0.079, 18.8], [9.24, 0.593, 20.793], [9.262, 9.222, 24.509], [9.231, 3.715, 16.92], [7.315, 1.613, 20.488], [9.265, 0.169, 22.993], [1.838, 4.608, 14.592], [7.512, 6.826, 22.496], [2.296, 4.215, 19.216], [8.153, 2.207, 17.493], [9.385, 4.806, 18.879], [0.684, 7.785, 17.089], [6.94, 5.858, 14.556], [9.775, 1.12, 18.407], [5.254, 8.039, 17.13], [6.515, 8.36, 14.981], [0.502, 9.163, 19.361], [3.907, 6.35, 14.969], [9.939, 9.21, 17.03], [3.671, 4.109, 16.081], [6.433, 2.886, 17.406], [7.26, 1.905, 12.738], [0.295, 4.212, 15.742], [8.075, 10.117, 13.64], [5.582, 6.737, 15.69], [2.087, 6.374, 13.835], [8.794, 1.123, 16.089], [3.869, 3.066, 18.519], [0.769, 6.751, 15.552], [7.674, 8.336, 18.662], [0.283, 6.644, 18.544], [1.498, 4.495, 17.251], [5.606, 1.972, 13.699], [1.276, 10.232, 15.105]]}, "structure_after_r2SCAN": {"cell_angstrom": [10.5, 10.5, 30.0], "elements": "O O Si Si Si Si O Si O O O Si O O O O O O O O Si Si Si Si O O O O O O O Si O O O O O O Si O Si O O O Si Si Si Si O O Si Si Si O O O Si O O O O O O Si Si Si O O O O O O Hf O O O Hf O Hf O O Hf Hf O Hf O O O O Hf O Hf Hf O O O O O O O O O O O O O O O O Hf O O Hf Hf O Hf O O O O Hf Hf Hf O Hf Hf Hf Hf O O O O O O Hf O O O O Hf Hf O O Hf Ta Ca Ta O O O O O O O Ca O O Ta O Ta Ta O O O O O O Ta O", "tags": "0100001111100111010100100100001000100110110110111110111110110001001100001121112222212221222111221122212121111112122221121212122112112221121121211111111111111111111111111", "positions_angstrom": [[1.488, 1.186, 7.277], [3.492, 1.335, 10.312], [5.208, 3.607, 6.621], [2.001, 6.512, 8.842], [0.108, 1.765, 7.972], [2.524, 10.424, 7.051], [0.59, 6.702, 12.456], [8.332, 0.718, 12.406], [2.996, 5.542, 12.383], [9.304, 5.02, 14.329], [9.359, 3.288, 11.346], [10.142, 4.735, 8.271], [2.964, 9.984, 8.57], [9.449, 8.254, 10.753], [4.689, 9.544, 10.46], [3.964, 2.077, 12.708], [0.076, 7.246, 5.478], [0.113, 9.21, 12.844], [6.92, 10.474, 6.49], [5.747, 9.48, 12.805], [5.449, 0.636, 6.824], [6.545, 5.991, 6.763], [3.698, 6.263, 11.145], [3.738, 6.014, 6.486], [5.057, 3.62, 8.238], [6.782, 3.908, 10.217], [7.717, 6.801, 6.007], [5.443, 2.107, 6.144], [2.614, 6.814, 5.653], [1.752, 9.341, 6.119], [2.526, 7.004, 10.275], [5.653, 4.68, 9.301], [9.348, 0.839, 7.462], [1.266, 7.563, 7.846], [6.884, 8.159, 10.724], [9.539, 5.99, 7.451], [3.376, 6.123, 8.071], [2.284, 0.137, 12.459], [8.172, 5.904, 13.538], [9.103, 8.836, 6.592], [5.533, 8.633, 11.455], [0.109, 1.695, 9.601], [10.342, 3.314, 7.491], [9.892, 1.108, 12.246], [8.258, 4.328, 10.781], [9.23, 7.217, 6.407], [2.779, 1.501, 11.762], [6.626, 9.733, 14.158], [4.518, 5.183, 10.299], [9.056, 4.775, 9.458], [10.487, 2.168, 11.165], [4.172, 0.146, 9.449], [1.496, 9.688, 13.521], [7.942, 5.286, 12.038], [8.717, 7.409, 13.209], [2.126, 8.607, 17.133], [9.96, 7.865, 12.278], [7.96, 9.428, 8.687], [1.509, 2.507, 11.626], [7.956, 0.016, 10.996], [6.523, 4.466, 6.195], [3.907, 4.44, 6.058], [3.986, 0.092, 6.304], [8.126, 9.082, 10.252], [1.427, 7.761, 6.229], [8.323, 10.082, 7.26], [4.696, 7.324, 11.805], [2.389, 8.345, 13.72], [5.176, 6.732, 6.296], [1.083, 5.178, 8.882], [6.45, 5.825, 8.413], [5.37, 0.556, 8.443], [3.925, 1.812, 19.985], [3.803, 5.648, 18.695], [7.333, 4.432, 22.459], [1.977, 5.755, 20.565], [5.687, 9.426, 18.299], [9.144, 6.026, 20.616], [7.334, 8.213, 23.838], [0.338, 6.966, 22.256], [3.834, 4.438, 22.468], [5.584, 5.548, 22.742], [3.832, 8.216, 23.844], [0.244, 3.532, 19.344], [5.584, 0.304, 22.751], [0.334, 4.437, 22.468], [9.083, 1.667, 24.231], [5.548, 3.044, 20.132], [2.083, 1.672, 24.238], [3.833, 2.968, 23.862], [5.584, 1.669, 24.228], [0.23, 7.536, 20.284], [7.301, 7.123, 20.106], [8.92, 8.496, 20.451], [2.084, 9.364, 24.275], [2.084, 4.116, 24.281], [2.278, 2.878, 20.407], [2.324, 8.225, 20.016], [9.08, 4.112, 24.28], [0.336, 9.691, 22.458], [3.826, 1.718, 22.275], [5.37, 3.454, 14.634], [2.082, 6.921, 24.222], [2.13, 0.448, 20.53], [7.332, 1.714, 22.273], [1.434, 1.01, 17.961], [8.008, 3.12, 19.155], [0.487, 2.54, 15.313], [5.36, 8.254, 19.869], [5.608, 4.516, 18.624], [7.181, 5.791, 18.657], [3.822, 6.967, 22.258], [8.895, 9.852, 18.861], [0.336, 8.214, 23.843], [5.586, 9.36, 24.27], [2.084, 0.31, 22.756], [7.334, 9.687, 22.452], [5.839, 0.579, 14.765], [5.595, 5.782, 20.638], [3.832, 9.691, 22.458], [0.071, 0.84, 16.312], [0.333, 2.967, 23.863], [3.831, 6.922, 20.204], [9.085, 6.917, 24.21], [0.459, 1.717, 19.916], [9.084, 5.548, 22.742], [2.083, 5.554, 22.747], [2.29, 9.855, 18.762], [5.561, 0.52, 20.661], [5.587, 4.114, 24.281], [5.413, 5.444, 16.711], [7.121, 0.602, 18.44], [5.582, 6.92, 24.209], [0.335, 1.719, 22.276], [7.334, 2.965, 23.859], [4.101, 0.214, 18.561], [9.054, 0.724, 20.566], [9.082, 9.357, 24.268], [9.081, 3.841, 16.733], [7.132, 1.745, 20.258], [9.085, 0.304, 22.751], [1.748, 4.696, 14.495], [7.332, 6.96, 22.254], [2.129, 4.332, 19.021], [7.972, 2.353, 17.291], [9.235, 4.935, 18.688], [0.473, 7.925, 16.852], [6.797, 6.052, 14.377], [9.588, 1.259, 18.182], [4.967, 8.167, 17.007], [6.609, 8.528, 15.16], [0.319, 9.333, 19.16], [3.808, 6.468, 14.839], [9.739, 9.363, 16.812], [3.612, 4.2, 15.947], [6.256, 3.036, 17.244], [7.259, 1.955, 12.646], [0.152, 4.316, 15.567], [8.095, 10.197, 13.637], [5.466, 6.893, 15.588], [2.029, 6.453, 13.731], [8.608, 1.288, 15.874], [3.7, 3.186, 18.308], [0.626, 6.842, 15.354], [7.482, 8.485, 18.437], [0.072, 6.812, 18.323], [1.31, 4.605, 17.1], [5.609, 2.054, 13.613], [1.16, 10.34, 14.951]]}, "run_times": ["melt and quench of 2 cells with the learned potential PET-MAD, 64 runs (169 atoms): 2,121 to 4,996 s each on 4 vCPUs (AMD EPYC, Intel Xeon).", "r²SCAN relaxation, 128 runs (169 atoms): 104 to 1,045 s each on 16 vCPUs (AMD EPYC, Intel Xeon).", "HSE06 single point, 4 runs (169 atoms): 406 to 755 s each on 16 vCPUs (AMD EPYC)."]}